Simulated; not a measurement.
{"material": "amorphous SiO₂/largely crystalline HfO₂ with an oxide layer of 75% V and 25% Zr", "family": "dipole layers between amorphous silica and largely crystalline hafnia", "design": {"dopant": "Zr", "codopant": "V", "share": 75}, "added_cations_1e14_per_cm2": {"V": 5.44, "Zr": 1.81}, "method": "Learned potentials made this structure. NEP89 quenched the two films, and PET-MAD relaxed them, and then, with every mass set to 25 u, melted the middle of the stack at 5000 K, held it at 3200 K for 4.5 ps, cooled it to 1400 K in 9 ps and then to 100 K, and relaxed it. r²SCAN at 500 eV (PAW, Γ point, dipole correction) then relaxed it for up to 12 steps, towards 0.12 eV/Å. Atoms tagged 0 stayed where the potentials put them, and those tagged 2 moved as one body. The undoped stacks' and crystalline oxides' values were calculated beforehand in the DFT code, with the same PAW files. A threshold shift is the vacuum step of a blank, which is the same stack with a layer of HfO₂, less this stack's.", "check_against_measurements": "This method missed its check: for six elements, differences between mean shifts were 0.32 V off, where 0.25 was allowed and predicting no change gives 0.44. That supports a large change's direction, and not its size. The other quantities are unchecked. No measured shift was compared for V. No measured shift was compared for Zr.", "limits": "There is no silicon channel, gate metal or fixed charge, and the layer was put at the interface by hand. The potentials have no explicit long-range electrostatics. PET-MAD's energies favour large dipoles more than r²SCAN's do, so it probably exaggerates differences between layers. The slab's free faces can set its gap. The melt's height is fixed by an assumed volume for each oxide, which the added thickness mostly repeats.", "note": "This is one small glass. Its step scatters from glass to glass by 0.6 to 1.2 V, depending on the layer, so only the mean of many is a prediction. A state's shares are as the DFT code divides it among the atoms, and another division would give other shares.", "zero_of_the_shifts": "The blank only adds HfO₂ to HfO₂, which should shift nothing, yet its vacuum step lies 0.26 ± 0.05 V from that of the stack with no layer, for an unknown cause. So the zero of these shifts is unsure by about that much, and those from the blank were mostly more negative than the measured ones. This layer's mean shift is negative from the blank and positive from the stack with no layer, so the calculation doesn't show which way it moves a threshold.", "threshold_shift_of_all_cells_V": {"mean": -0.141, "standard_error": 0.065, "cells": 125, "mean_from_the_stack_with_no_layer": 0.126}, "r2SCAN": {"vacuum_step_hafnia_less_silica_eV": -1.814, "slab_gap_eV": 2.16, "highest_filled_state_shares": {"O": 0.94, "Si": 0.0, "Hf": 0.04, "V": 0.01, "Zr": 0.0}, "lowest_empty_state_shares": {"O": 0.22, "Si": 0.0, "Hf": 0.04, "V": 0.74, "Zr": 0.0}, "threshold_shift_V": 1.046, "largest_force_left_eV_per_angstrom": 0.072, "dopants": {"V": {"effective_coordination_number": 3.89, "oxygen_bond_angstrom": 1.725, "share_of_its_oxygens_on_Si": 0.36, "share_of_its_oxygens_on_Hf": 0.32}, "Zr": {"effective_coordination_number": 5.37, "oxygen_bond_angstrom": 2.076, "share_of_its_oxygens_on_Si": 0.2, "share_of_its_oxygens_on_Hf": 0.5}}, "Si_O_Si_bridges": 43, "oxygens_on_one_Si": 10, "O_O_bonds": 0}, "structure_from_the_learned_potentials": {"cell_angstrom": [10.5, 10.5, 30.0], "elements": "O Si Si O O Si Si O O Si O O O O O O Si Si O O O O O Si O O O O O Si O O Si Si Si O O O O O Si O Si O O Si O Si O O O O O O Si Si Si O Si O Si O O O O O Si Si Si O O O O O Hf O O O O O Hf O Hf O Hf O O O O Hf O O O O O Hf O Hf Hf O Hf O O Hf Hf O O O O Hf O O Hf O O Hf Hf O Hf Hf O Hf Hf O O O Hf O O O O Hf O Hf O O Hf Hf O O O O O O O O O V V O O O O V V O O O Zr O V O O O O Zr O O O O V", "tags": "100010010110110111110011000011111010011100101100100110011100101100100111222212212121221211222221122221211212112212211212111111212112211222111111111111111111111111111111111", "positions_angstrom": [[4.452, 9.848, 14.1], [0.858, 0.258, 6.646], [0.683, 7.931, 6.298], [0.767, 7.976, 7.928], [0.068, 9.503, 12.078], [5.648, 7.048, 6.552], [1.409, 3.101, 6.711], [4.073, 4.799, 15.213], [6.904, 7.275, 5.5], [2.734, 2.636, 12.429], [4.381, 2.679, 12.259], [8.52, 2.298, 8.173], [2.777, 1.195, 13.206], [5.557, 0.266, 11.919], [2.857, 6.079, 8.018], [2.735, 9.26, 12.365], [1.732, 7.096, 14.146], [3.946, 8.622, 13.205], [8.812, 7.843, 11.091], [1.701, 8.502, 10.233], [10.346, 3.455, 6.453], [1.143, 9.414, 5.764], [2.27, 3.817, 13.401], [9.317, 9.361, 11.049], [4.306, 6.373, 5.896], [8.108, 4.556, 6.952], [7.948, 8.412, 7.585], [8.141, 2.042, 5.7], [8.098, 10.344, 11.402], [7.713, 2.63, 9.524], [8.931, 5.364, 11.718], [1.7, 5.023, 10.071], [5.272, 6.524, 11.749], [8.178, 8.204, 5.964], [6.642, 0.121, 10.738], [1.36, 10.481, 8.169], [1.685, 6.778, 5.77], [1.976, 2.537, 10.999], [6.36, 9.463, 9.604], [1.203, 7.165, 12.601], [8.206, 0.493, 6.254], [6.148, 6.028, 7.701], [5.541, 5.305, 14.709], [6.993, 0.261, 7.349], [1.563, 5.709, 14.926], [1.389, 8.594, 11.83], [1.627, 2.932, 8.298], [8.802, 3.104, 6.777], [9.938, 9.648, 9.585], [5.395, 8.51, 7.282], [6.852, 3.969, 9.203], [6.953, 3.567, 12.232], [4.056, 6.298, 10.659], [9.749, 0.4, 6.768], [2.838, 5.842, 6.424], [2.178, 3.483, 9.697], [8.218, 6.417, 10.721], [6.622, 6.4, 10.917], [6.639, 9.308, 8.017], [1.596, 1.596, 6.078], [2.521, 4.388, 14.92], [2.412, 4.269, 6.138], [5.111, 8.054, 12.26], [6.655, 1.507, 9.934], [9.667, 7.594, 5.774], [8.064, 9.692, 5.259], [3.19, 5.531, 9.526], [0.899, 9.18, 9.019], [7.376, 5.182, 8.269], [8.438, 6.032, 9.158], [5.069, 1.608, 14.677], [3.734, 3.967, 9.413], [4.621, 6.558, 22.93], [4.291, 8.308, 24.741], [3.142, 10.058, 24.315], [7.1, 4.808, 24.694], [9.488, 9.943, 19.656], [9.544, 8.311, 24.738], [7.142, 10.062, 22.735], [7.914, 1.544, 15.505], [0.478, 1.308, 23.208], [0.648, 8.652, 17.624], [5.735, 4.808, 23.216], [8.545, 4.788, 20.996], [3.145, 3.058, 24.312], [1.847, 4.814, 24.691], [3.427, 1.143, 20.492], [7.148, 6.552, 22.733], [3.267, 4.768, 20.902], [7.729, 10.066, 20.732], [4.618, 3.058, 22.922], [4.617, 10.061, 22.93], [9.869, 6.562, 22.925], [1.846, 1.308, 24.681], [9.543, 4.814, 24.741], [2.05, 10.158, 20.579], [6.53, 9.423, 15.858], [8.398, 6.559, 24.318], [5.733, 1.31, 23.219], [9.541, 1.304, 24.736], [8.396, 3.059, 24.323], [8.821, 3.072, 19.183], [1.893, 3.062, 22.728], [2.259, 2.982, 20.595], [4.692, 4.791, 19.485], [7.148, 3.059, 22.736], [6.021, 1.366, 21.042], [9.869, 3.062, 22.932], [0.856, 1.356, 21.139], [7.819, 0.205, 17.121], [9.863, 10.058, 22.92], [7.102, 8.308, 24.686], [9.997, 1.38, 19.422], [1.893, 10.056, 22.727], [1.897, 6.558, 22.728], [7.406, 3.006, 20.667], [7.393, 6.441, 20.588], [4.287, 1.313, 24.74], [9.828, 8.013, 19.057], [3.145, 6.557, 24.316], [5.94, 6.521, 19.138], [5.095, 1.44, 19.056], [2.054, 6.575, 20.557], [2.058, 3.353, 16.051], [0.764, 4.739, 21.064], [4.9, 9.145, 18.489], [0.484, 4.812, 23.213], [8.998, 3.868, 16.392], [1.85, 8.31, 24.685], [5.359, 5.649, 13.116], [0.802, 8.304, 20.899], [8.396, 10.058, 24.317], [7.099, 1.313, 24.695], [9.942, 4.724, 19.493], [5.929, 8.334, 20.958], [4.289, 4.804, 24.735], [0.482, 8.312, 23.21], [5.731, 8.31, 23.216], [8.632, 1.366, 21.038], [6.988, 0.213, 19.024], [5.967, 4.794, 21.092], [9.544, 1.038, 17.528], [8.468, 8.105, 20.741], [3.559, 6.526, 19.113], [3.546, 3.156, 18.922], [0.896, 3.062, 19.0], [3.305, 8.452, 20.559], [8.517, 3.701, 12.136], [4.589, 1.155, 13.151], [6.632, 4.135, 14.953], [3.62, 0.997, 17.515], [8.703, 6.264, 18.954], [6.078, 6.566, 15.671], [7.323, 7.842, 16.034], [4.768, 7.964, 19.592], [5.975, 1.128, 17.152], [3.338, 7.411, 14.095], [8.38, 7.71, 14.884], [4.711, 10.488, 16.076], [8.884, 2.77, 10.665], [1.515, 9.261, 16.306], [0.704, 6.383, 19.102], [1.348, 0.437, 16.032], [3.171, 9.03, 16.451], [9.176, 3.289, 13.709], [1.876, 1.899, 17.386], [0.986, 8.316, 14.917], [1.366, 0.432, 18.876], [8.283, 8.524, 17.467], [6.068, 3.203, 19.092], [8.153, 3.201, 15.21]]}, "structure_after_r2SCAN": {"cell_angstrom": [10.5, 10.5, 30.0], "elements": "O Si Si O O Si Si O O Si O O O O O O Si Si O O O O O Si O O O O O Si O O Si Si Si O O O O O Si O Si O O Si O Si O O O O O O Si Si Si O Si O Si O O O O O Si Si Si O O O O O Hf O O O O O Hf O Hf O Hf O O O O Hf O O O O O Hf O Hf Hf O Hf O O Hf Hf O O O O Hf O O Hf O O Hf Hf O Hf Hf O Hf Hf O O O Hf O O O O Hf O Hf O O Hf Hf O O O O O O O O O V V O O O O V V O O O Zr O V O O O O Zr O O O O V", "tags": "100010010110110111110011000011111010011100101100100110011100101100100111222212212121221211222221122221211212112212211212111111212112211222111111111111111111111111111111111", "positions_angstrom": [[4.401, 9.904, 14.081], [0.858, 0.258, 6.646], [0.683, 7.931, 6.298], [0.767, 7.976, 7.928], [0.066, 9.498, 12.085], [5.648, 7.048, 6.552], [1.409, 3.101, 6.711], [4.074, 4.798, 15.191], [6.904, 7.275, 5.5], [2.707, 2.65, 12.404], [4.343, 2.666, 12.186], [8.52, 2.298, 8.173], [2.76, 1.228, 13.204], [5.568, 0.275, 11.915], [2.857, 6.079, 8.018], [2.729, 9.275, 12.342], [1.719, 7.121, 14.168], [3.923, 8.649, 13.209], [8.804, 7.845, 11.092], [1.688, 8.488, 10.232], [10.346, 3.455, 6.453], [1.143, 9.414, 5.764], [2.285, 3.859, 13.363], [9.32, 9.359, 11.053], [4.306, 6.373, 5.896], [8.108, 4.556, 6.952], [7.948, 8.412, 7.585], [8.141, 2.042, 5.7], [8.106, 10.344, 11.416], [7.724, 2.64, 9.525], [8.856, 5.372, 11.752], [1.672, 5.036, 10.056], [5.242, 6.549, 11.733], [8.178, 8.204, 5.964], [6.661, 0.121, 10.735], [1.36, 10.481, 8.169], [1.685, 6.778, 5.77], [1.927, 2.549, 10.989], [6.371, 9.465, 9.608], [1.214, 7.175, 12.616], [8.206, 0.493, 6.254], [6.148, 6.028, 7.701], [5.524, 5.331, 14.672], [6.993, 0.261, 7.349], [1.567, 5.726, 14.936], [1.383, 8.592, 11.826], [1.627, 2.932, 8.298], [8.802, 3.104, 6.777], [9.938, 9.647, 9.59], [5.395, 8.51, 7.282], [6.852, 3.969, 9.203], [6.952, 3.504, 12.259], [4.015, 6.336, 10.658], [9.749, 0.4, 6.768], [2.838, 5.842, 6.424], [2.157, 3.496, 9.696], [8.189, 6.429, 10.722], [6.589, 6.438, 10.893], [6.639, 9.308, 8.017], [1.596, 1.596, 6.078], [2.519, 4.404, 14.89], [2.412, 4.269, 6.138], [5.098, 8.069, 12.284], [6.679, 1.512, 9.945], [9.667, 7.594, 5.774], [8.064, 9.692, 5.259], [3.165, 5.544, 9.53], [0.899, 9.18, 9.019], [7.376, 5.182, 8.269], [8.435, 6.024, 9.169], [5.092, 1.656, 14.618], [3.716, 3.983, 9.444], [4.434, 6.598, 22.929], [4.104, 8.348, 24.74], [2.955, 10.098, 24.314], [6.912, 4.848, 24.694], [9.349, 9.994, 19.675], [9.357, 8.351, 24.737], [6.955, 10.101, 22.734], [7.817, 1.576, 15.491], [0.291, 1.348, 23.207], [0.582, 8.705, 17.685], [5.548, 4.847, 23.215], [8.359, 4.841, 20.99], [2.958, 3.098, 24.311], [1.66, 4.853, 24.69], [3.26, 1.169, 20.509], [6.961, 6.592, 22.732], [3.086, 4.801, 20.908], [7.577, 10.132, 20.744], [4.431, 3.098, 22.921], [4.43, 10.101, 22.929], [9.682, 6.602, 22.924], [1.659, 1.348, 24.68], [9.356, 4.853, 24.74], [1.873, 10.207, 20.579], [6.362, 9.47, 15.882], [8.211, 6.598, 24.317], [5.546, 1.35, 23.219], [9.354, 1.344, 24.735], [8.21, 3.099, 24.322], [8.628, 3.119, 19.182], [1.706, 3.102, 22.728], [2.07, 3.021, 20.595], [4.497, 4.832, 19.494], [6.961, 3.099, 22.736], [5.864, 1.378, 21.035], [9.682, 3.102, 22.932], [0.68, 1.408, 21.138], [7.689, 0.256, 17.115], [9.676, 10.098, 22.919], [6.915, 8.348, 24.686], [9.826, 1.44, 19.422], [1.706, 10.095, 22.727], [1.71, 6.598, 22.727], [7.226, 3.055, 20.667], [7.204, 6.497, 20.577], [4.1, 1.353, 24.74], [9.666, 8.066, 19.052], [2.958, 6.597, 24.315], [5.74, 6.583, 19.132], [4.933, 1.452, 19.06], [1.865, 6.617, 20.559], [2.041, 3.35, 15.997], [0.579, 4.772, 21.059], [4.722, 9.255, 18.572], [0.297, 4.852, 23.213], [8.981, 3.847, 16.394], [1.663, 8.35, 24.684], [5.328, 5.645, 13.08], [0.614, 8.343, 20.899], [8.209, 10.098, 24.316], [6.912, 1.352, 24.695], [9.749, 4.777, 19.49], [5.733, 8.358, 20.976], [4.102, 4.844, 24.734], [0.295, 8.352, 23.209], [5.544, 8.349, 23.215], [8.47, 1.427, 21.049], [6.857, 0.246, 19.013], [5.785, 4.841, 21.086], [9.402, 1.074, 17.532], [8.28, 8.159, 20.726], [3.365, 6.576, 19.131], [3.344, 3.18, 18.927], [0.713, 3.123, 18.983], [3.114, 8.487, 20.588], [8.512, 3.692, 12.15], [4.588, 1.175, 13.114], [6.658, 4.208, 14.932], [3.476, 1.054, 17.5], [8.512, 6.322, 18.946], [6.034, 6.627, 15.596], [7.232, 7.929, 15.966], [4.578, 8.019, 19.619], [5.839, 1.196, 17.148], [3.32, 7.46, 14.127], [8.241, 7.918, 14.762], [4.586, 10.588, 16.052], [8.896, 2.798, 10.665], [1.421, 9.297, 16.333], [0.522, 6.421, 19.106], [1.215, 0.464, 16.048], [3.085, 9.104, 16.455], [9.195, 3.271, 13.712], [1.736, 1.968, 17.39], [0.933, 8.31, 14.954], [1.224, 0.523, 18.881], [8.212, 8.582, 17.395], [5.869, 3.23, 19.114], [8.137, 3.215, 15.188]]}, "run_times": ["melt and quench of 2 cells with the learned potential PET-MAD, 64 runs (171 atoms): 2,370 to 6,006 s each on 4 vCPUs (AMD EPYC, Intel Xeon).", "r²SCAN relaxation, 128 runs (171 atoms): 114 to 1,258 s each on 16 vCPUs (AMD EPYC, Intel Xeon).", "HSE06 single point, 3 runs (171 atoms): 1,173 to 1,382 s each on 16 vCPUs (Intel Xeon)."]}